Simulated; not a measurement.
{"formula": "Nb2Mn", "space_group": "I4/mmm", "property": "orbital make-up of the electronic states", "method": {"name": "r²SCAN, with Löwdin's projections of the states", "program": "our DFT code", "known_error": "In our tests on 61 crystals, our DFT code and VASP agreed within 0.05 eV on a centre and 1 point on a share nine times in ten, but another choice of orbitals often changes a share by 10 to 60% of itself, and typically moves a centre by 0.1 eV, or by 0.3 for an early metal's d and 0.7 for a metal's p."}, "notes": ["Our DFT code projects the states on free atoms' orbitals, made orthogonal by Löwdin's method, and our own script averages over energy, so counts and shares are approximate.", "A shell's centre is the mean energy of the middle 80% of its filled states, over all its element's atoms, and its marks are the means around their 10% and 90% points. Its count includes its share of the bonds, so a formally empty shell has one too.", "Energies are from the Fermi level, and states are counted down to −12 eV, or −17 for Nb 4d. A shell may have gaps between its marks, so its centre is a mean and needn't be a level. Weight in a distant band can pull a mark far out, and the centre too.", "Densities of states are of both spins, and are converged to about 5%, except beside narrow peaks and in dips. Those at the Fermi level are averaged over about 0.1 eV, so beside a steep edge they take in its tail.", "The rest of the states lies in shells that aren't named, such as most elements' outer s, or in no orbital, as between the atoms. Most metals' empty p shells aren't projected on, so their neighbours' counts and shares take in part of that weight."], "values": {"filled_shells": {"Nb 4d": {"electrons_per_atom": 4.2, "centre_eV": -2.39, "lower_mark_eV": -4.0, "upper_mark_eV": -0.8}, "Mn 3d": {"electrons_per_atom": 5.9, "centre_eV": -1.87, "lower_mark_eV": -3.4, "upper_mark_eV": -0.8}}, "states_at_the_fermi_level_per_eV_per_atom": 0.47, "mean_states_per_eV_per_atom_in_ranges_from_the_fermi_level": {"−1.5 to 0 eV": 1.08, "−0.3 to 0 eV": 0.51, "0 to 0.3 eV": 0.47, "0 to 1.5 eV": 1.28}, "shares_at_the_fermi_level_percent": {"Nb 4d": 56, "Mn 3d": 27, "the rest": 17}, "states_at_the_fermi_level_per_eV_per_atom_of_its_element": {"Nb 4d": 0.4, "Mn 3d": 0.38}}, "structure": {"cell": {"a": 3.107, "c": 9.688}, "sites": [["Nb", "4e", 0, 0, 0.3445], ["Mn", "2a", 0, 0, 0]], "relaxed_in": "r²SCAN", "starting_structure": "a calculated one from the Alexandria database"}, "ground_state": {"method": "r²SCAN", "program": "our DFT code", "energy_above_hull_meV_per_atom": 82, "magnetic_order": "none"}, "notes_on_the_results": {"notes": ["Within 1.5 eV of the Fermi level the density of states, per eV and atom and averaged over about 0.1 eV, is highest (2.38) at +1.35 eV. Within 1.5 eV of the Fermi level it is lowest (0.46) at +0.05 eV."]}, "run_times": {"this_property": ["Our DFT code, r²SCAN single point with density of states (3 atoms, 12×12×12 k-mesh, 22×22×22 k-mesh for the density of states): 24 s on 4 vCPUs (AMD EPYC)."]}}